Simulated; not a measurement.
{"material": "AuPb₂ on ZnO(000-1)", "family": "contacts to zinc oxide and gallium oxide", "design": {"semiconductor": "ZnO", "face": "(000-1)", "contact": "AuPb2"}, "name": "AuPb₂ on ZnO(000-1)", "semiconductor": "ZnO", "semiconductor_face": "(000-1)", "contact": "AuPb2", "contact_structure": "relaxed from COD 9009123", "contact_space_group": "I4/mcm", "spin": "none, so any magnetic order is left out", "terminating_element": null, "segregated_element": null, "method": "Periodic cells of alternating semiconductor and contact, each with two interfaces and its own orientation of the contact, which takes the strain. The learned potential PET-MAD chose each cell's endings and arrangement. Our DFT code then relaxed all but the semiconductor's middle in r²SCAN (PAW, 480 eV). A barrier joins r²SCAN's Fermi level to the bulk's HSE06 band edges through the electrostatic potential in that middle, with spin–orbit coupling in the valence edge. It is the named face's, and the interface energy is the mean of that face's and the opposite one's. The interface energy is against the bulk semiconductor and the strained contact, whose strain energy is the learned potential's, at the chemical potentials given, which are in the middle of any range that is left free, and against the pure element for any added atoms. That with no reservoir has each cell at the potentials that favour it least, of those that the two crystals allow. A relaxation has settled once its forces are under 0.12 eV/Å and the next step promises under 0.03 eV, or once they are under 0.35 eV/Å and two steps have gained under 0.03 eV.", "check_against_measurements": {"summary": "This method failed its comparison with measurements on such contacts. Against published electron barriers of 28 contacts on ZnO and β-Ga₂O₃, it was 0.57 eV off (root mean square), and 0.28 eV too low on average. The difference between two contacts was 0.75 eV off, which is worse than the 0.25 eV of predicting none, as it makes barriers vary with the metal far more than measured ones do. Compounds and interface energies are unchecked. That comparison came before the search was made to favour stoichiometric faces, and a rerun of most of its cases was still worse than predicting none. The calculated gaps of ZnO and β-Ga₂O₃ are only 2.50 and 4.19 eV, against a measured 3.35 (as quoted in Allen's thesis, University of Canterbury, 2008) and 4.88 (as quoted by Mock et al., Physical Review B 96, 245205, 2017), so hole barriers are probably too low. So these values are this method's, and aren't known to be a real contact's.", "properties": {}}, "notes": ["on this polar face the barrier is rough, as the potential's slope in the semiconductor's middle is followed in a straight line to the face", "every interface is clean and at 0 K; the search lets the outer 3 to 4 Å of each crystal mix, which for a reactive metal can take up most or all of the contact, as that may be only 11 Å thick", "the search is short and can miss the lowest arrangement, and the barriers have no image lowering or band bending", "the k-mesh is shifted to leave out the zone's centre, so states at a band's very edge aren't sampled; a negative barrier means that the Fermi level lies in the band, and its size is rough", "VASP supplied the band edges' small steps from the k-mesh to the true extrema, and the spin–orbit shift", "in choosing the cells, any more or less O than a stoichiometric face has was priced at whichever end of the semiconductor's range of chemical potentials favours it least", "the search could add or remove outer atoms, so the element that meets the contact needn't be the one that usually ends this face"], "caution": "Some of these results are doubtful; see the notes after them.", "electron_barrier_eV": 0.44, "hole_barrier_eV": 2.06, "hse06_band_gap_eV": 2.5, "interface_energy_J_per_m2": 0.9, "interface_energy_with_no_reservoir_J_per_m2": 0.9, "values_are": "means over the cells", "cells_without_a_result": 0, "barrier_standard_error_eV": 0.2, "barrier_standard_error_is": "from these cells' scatter", "chemical_potentials_against_the_elements_eV": {"Zn": -1.64, "O": -1.64, "Au": -0.12, "Pb": -0.06}, "cells": [{"contact_face": "(310)", "contact_strains_percent": [-2.5, -3.0], "area_angstrom2": 63.6, "formula": "Au13O63Pb26Zn63", "electron_barrier_eV": 0.24, "hole_barrier_eV": 2.26, "interface_energy_J_per_m2": 0.92, "rough_electron_barrier_at_the_opposite_face_eV": -0.23, "k_mesh": [6, 2, 1], "largest_force_eV_per_angstrom": 0.073, "relaxation_settled": true, "thickest_mixed_layer_angstrom": 0.0, "contact_atoms": 39, "contact_atoms_over_3.6_angstrom_from_the_semiconductors": 27, "structure_from_the_learned_potential": {"lattice_angstrom": [[4.858, 2.805, 0.0], [-8.097, 8.415, 0.0], [1.489, -0.084, 40.08]], "species": ["Pb", "Au", "Au", "Pb", "Pb", "Pb", "Pb", "Au", "Pb", "Pb", "Au", "Au", "Zn", "O", "Zn", "Zn", "Zn", "O", "O", "O", "O", "Zn", "Zn", "Zn", "O", "O", "Zn", "Zn", "Zn", "Zn", "Zn", "O", "Zn", "O", "O", "O", "O", "O", "O", "Zn", "Zn", "Zn", "Zn", "Zn", "Zn", "Zn", "Zn", "O", "O", "O", "O", "O", "O", "O", "Zn", "Zn", "Zn", "Zn", "Zn", "Zn", "Zn", "O", "O", "O", "O", "O", "O", "O", "Zn", "Zn", "Zn", "Zn", "Zn", "Zn", "Zn", "O", "O", "O", "O", "O", "O", "O", "Zn", "Zn", "Zn", "Zn", "Zn", "Zn", "Zn", "O", "O", "O", "O", "O", "O", "O", "Zn", "Zn", "Zn", "Zn", "Zn", "Zn", "Zn", "O", "O", "O", "O", "O", "O", "O", "Zn", "Zn", "Zn", "Zn", "Zn", "Zn", "Zn", "O", "O", "O", "O", "O", "O", "O", "Zn", "Zn", "Zn", "Zn", "Zn", "Zn", "Zn", "O", "O", "O", "O", "O", "O", "O", "Pb", "Pb", "Pb", "Pb", "Pb", "Au", "Pb", "Au", "Pb", "Pb", "Au", "Au", "Pb", "Pb", "Pb", "Pb", "Au", "Au", "Pb", "Pb", "Pb", "Pb", "Au", "Au", "Pb", "Pb", "Pb"], "cartesian_positions_angstrom": [[-3.373, 8.554, -16.315], [4.588, 3.184, -15.946], [2.136, 1.742, -15.946], [1.97, 4.802, -15.86], [-4.815, 5.446, -15.486], [-6.256, 7.927, -13.757], [-0.186, 2.782, -13.823], [-0.374, 6.13, -13.39], [-2.873, 7.568, -13.272], [3.462, 2.292, -13.273], [-2.757, 4.649, -13.236], [1.886, 4.668, -12.794], [0.009, 5.598, -10.836], [-3.223, 9.359, -10.128], [-3.226, 5.564, -10.777], [1.624, 2.907, -10.764], [-1.681, 2.814, -10.691], [-0.051, 3.732, -10.119], [-4.856, 6.557, -10.196], [1.653, 1.001, -10.182], [-1.617, 6.524, -10.114], [-4.842, 8.436, -10.785], [-1.611, 8.383, -10.707], [-3.21, 11.248, -10.626], [-3.288, 3.752, -10.029], [3.279, 3.743, -10.025], [-0.014, 3.749, -8.112], [-1.614, 6.53, -8.115], [-3.257, 3.747, -8.055], [-4.85, 6.551, -8.153], [3.241, 3.753, -8.039], [-1.604, 8.417, -7.546], [1.634, 0.964, -8.136], [-4.857, 8.42, -7.551], [-3.208, 11.225, -7.527], [-1.624, 2.821, -7.485], [1.607, 2.814, -7.513], [-0.012, 5.604, -7.488], [-3.249, 5.633, -7.512], [-3.229, 9.35, -8.102], [-4.858, 8.415, -5.537], [-3.244, 5.621, -5.515], [-1.615, 8.417, -5.536], [-1.62, 2.812, -5.494], [-0.006, 5.612, -5.499], [0.01, -0.0, -5.52], [1.616, 2.805, -5.512], [1.626, 0.936, -4.922], [-4.865, 6.554, -4.922], [-3.239, 9.348, -4.93], [-3.243, 3.751, -4.915], [-1.624, 6.554, -4.917], [3.245, 3.738, -4.923], [0.004, 3.743, -4.909], [1.619, 0.935, -2.929], [-4.858, 6.545, -2.929], [-3.239, 9.35, -2.929], [-3.239, 3.74, -2.929], [-1.619, 6.545, -2.929], [3.239, 3.74, -2.929], [0.0, 3.74, -2.929], [-4.858, 8.415, -2.296], [-3.239, 5.61, -2.296], [-1.619, 8.415, -2.296], [-1.619, 2.805, -2.296], [0.0, 5.61, -2.296], [0.0, 0.0, -2.296], [1.619, 2.805, -2.296], [-4.858, 8.415, -0.316], [-3.239, 5.61, -0.316], [-1.619, 8.415, -0.316], [-1.619, 2.805, -0.316], [0.0, 5.61, -0.316], [0.0, 0.0, -0.316], [1.619, 2.805, -0.316], [1.619, 0.935, 0.316], [-4.858, 6.545, 0.316], [-3.239, 9.35, 0.316], [-3.239, 3.74, 0.316], [-1.619, 6.545, 0.316], [3.239, 3.74, 0.316], [0.0, 3.74, 0.316], [1.619, 0.935, 2.296], [-4.858, 6.545, 2.296], [-3.239, 9.35, 2.296], [-3.239, 3.74, 2.296], [-1.619, 6.545, 2.296], [3.239, 3.74, 2.296], [0.0, 3.74, 2.296], [-4.858, 8.415, 2.929], [-3.239, 5.61, 2.929], [-1.619, 8.415, 2.929], [-1.619, 2.805, 2.929], [0.0, 5.61, 2.929], [0.0, 0.0, 2.929], [1.619, 2.805, 2.929], [-4.862, 8.404, 4.899], [-3.246, 5.613, 4.905], [-1.618, 8.402, 4.908], [-1.622, 2.812, 4.899], [-0.01, 5.606, 4.898], [0.008, -0.01, 4.9], [1.62, 2.802, 4.896], [1.623, 0.936, 5.539], [-4.864, 6.543, 5.557], [-3.242, 9.34, 5.534], [-3.249, 3.738, 5.532], [-1.623, 6.534, 5.559], [3.244, 3.741, 5.511], [0.004, 3.737, 5.539], [3.26, 3.749, 7.469], [-3.275, 3.732, 7.495], [-3.256, 9.321, 7.501], [0.022, 3.733, 7.506], [1.637, 0.946, 7.507], [-4.874, 6.547, 7.535], [-1.628, 6.509, 7.537], [-1.626, 2.817, 8.102], [-8.087, 8.404, 8.1], [-1.638, 8.394, 8.141], [1.658, 2.822, 8.145], [-3.262, 5.587, 8.162], [-4.871, 8.415, 8.192], [-0.002, 5.583, 8.194], [-1.661, 2.858, 10.044], [-8.058, 8.396, 10.045], [-1.662, 8.38, 10.104], [1.775, 2.87, 10.107], [-3.302, 5.546, 10.136], [-0.004, 5.512, 10.175], [-4.931, 8.442, 10.182], [-1.647, 6.487, 10.702], [-4.906, 6.536, 10.72], [-3.264, 9.358, 10.766], [1.562, 1.016, 10.787], [0.041, 3.614, 10.786], [3.363, 3.825, 10.805], [-3.264, 3.689, 10.826], [-0.002, 1.94, 12.458], [-1.689, 6.579, 13.032], [-3.197, 9.58, 13.111], [-4.871, 6.56, 13.11], [1.498, 5.979, 13.219], [-0.914, 4.146, 14.494], [-5.805, 9.12, 14.962], [-3.497, 5.397, 15.504], [1.112, 3.295, 16.377], [-0.85, 6.538, 16.542], [-3.42, 8.144, 16.56], [-5.859, 6.734, 16.72], [4.503, 2.727, 16.844], [-2.151, 3.156, 17.16], [-3.576, 5.706, 18.774], [-5.468, 8.934, 18.855], [2.539, 3.538, 19.273], [0.083, 2.18, 19.04], [-0.079, 5.285, 19.523], [-1.988, 8.53, 19.553], [-3.376, 11.06, 21.213], [-2.051, 3.127, 21.22], [-2.17, 6.164, 21.694], [0.253, 7.559, 21.699], [-4.761, 7.828, 21.955], [1.423, 2.684, 22.107], [-0.027, 5.198, 23.763]]}, "structure_relaxed_in_r2scan": {"lattice_angstrom": [[4.858, 2.805, 0.0], [-8.097, 8.415, 0.0], [1.492, -0.12, 40.037]], "species": ["Pb", "Au", "Au", "Pb", "Pb", "Pb", "Pb", "Au", "Pb", "Pb", "Au", "Au", "Zn", "O", "Zn", "Zn", "Zn", "O", "O", "O", "O", "Zn", "Zn", "Zn", "O", "O", "Zn", "Zn", "Zn", "Zn", "Zn", "O", "Zn", "O", "O", "O", "O", "O", "O", "Zn", "Zn", "Zn", "Zn", "Zn", "Zn", "Zn", "Zn", "O", "O", "O", "O", "O", "O", "O", "Zn", "Zn", "Zn", "Zn", "Zn", "Zn", "Zn", "O", "O", "O", "O", "O", "O", "O", "Zn", "Zn", "Zn", "Zn", "Zn", "Zn", "Zn", "O", "O", "O", "O", "O", "O", "O", "Zn", "Zn", "Zn", "Zn", "Zn", "Zn", "Zn", "O", "O", "O", "O", "O", "O", "O", "Zn", "Zn", "Zn", "Zn", "Zn", "Zn", "Zn", "O", "O", "O", "O", "O", "O", "O", "Zn", "Zn", "Zn", "Zn", "Zn", "Zn", "Zn", "O", "O", "O", "O", "O", "O", "O", "Zn", "Zn", "Zn", "Zn", "Zn", "Zn", "Zn", "O", "O", "O", "O", "O", "O", "O", "Pb", "Pb", "Pb", "Pb", "Pb", "Au", "Pb", "Au", "Pb", "Pb", "Au", "Au", "Pb", "Pb", "Pb", "Pb", "Au", "Au", "Pb", "Pb", "Pb", "Pb", "Au", "Au", "Pb", "Pb", "Pb"], "cartesian_positions_angstrom": [[-3.406, 8.64, -16.274], [4.537, 3.238, -15.929], [2.107, 1.766, -15.85], [1.933, 4.834, -15.839], [-4.795, 5.403, -15.516], [-6.214, 7.877, -13.758], [-0.199, 2.806, -13.856], [-0.39, 6.066, -13.417], [-2.858, 7.533, -13.254], [3.49, 2.292, -13.232], [-2.796, 4.626, -13.21], [1.9, 4.642, -12.792], [0.02, 5.594, -10.867], [-3.231, 9.351, -10.131], [-3.221, 5.558, -10.792], [1.626, 2.908, -10.781], [-1.675, 2.81, -10.727], [-0.051, 3.732, -10.125], [-4.852, 6.552, -10.198], [1.655, 1.003, -10.182], [-1.606, 6.516, -10.127], [-4.848, 8.431, -10.868], [-1.612, 8.385, -10.71], [-3.203, 11.244, -10.656], [-3.284, 3.74, -10.04], [3.284, 3.74, -10.031], [-0.015, 3.748, -8.138], [-1.61, 6.528, -8.142], [-3.256, 3.745, -8.081], [-4.849, 6.554, -8.181], [3.244, 3.752, -8.064], [-1.604, 8.416, -7.543], [1.636, 0.962, -8.165], [-4.86, 8.418, -7.539], [-3.206, 11.221, -7.521], [-1.623, 2.82, -7.479], [1.608, 2.812, -7.509], [-0.012, 5.601, -7.483], [-3.248, 5.634, -7.51], [-3.234, 9.348, -8.13], [-4.858, 8.415, -5.546], [-3.244, 5.623, -5.529], [-1.615, 8.417, -5.551], [-1.619, 2.812, -5.506], [-0.006, 5.611, -5.511], [0.012, -0.002, -5.532], [1.617, 2.804, -5.526], [1.626, 0.935, -4.91], [-4.866, 6.552, -4.911], [-3.237, 9.346, -4.919], [-3.242, 3.751, -4.905], [-1.624, 6.554, -4.907], [3.245, 3.736, -4.912], [0.005, 3.741, -4.898], [1.619, 0.935, -2.929], [-4.858, 6.545, -2.929], [-3.239, 9.35, -2.929], [-3.239, 3.74, -2.929], [-1.619, 6.545, -2.929], [3.239, 3.74, -2.929], [0.0, 3.74, -2.929], [-4.858, 8.415, -2.296], [-3.239, 5.61, -2.296], [-1.619, 8.415, -2.296], [-1.619, 2.805, -2.296], [0.0, 5.61, -2.296], [0.0, 0.0, -2.296], [1.619, 2.805, -2.296], [-4.858, 8.415, -0.316], [-3.239, 5.61, -0.316], [-1.619, 8.415, -0.316], [-1.619, 2.805, -0.316], [0.0, 5.61, -0.316], [0.0, 0.0, -0.316], [1.619, 2.805, -0.316], [1.619, 0.935, 0.316], [-4.858, 6.545, 0.316], [-3.239, 9.35, 0.316], [-3.239, 3.74, 0.316], [-1.619, 6.545, 0.316], [3.239, 3.74, 0.316], [0.0, 3.74, 0.316], [1.619, 0.935, 2.296], [-4.858, 6.545, 2.296], [-3.239, 9.35, 2.296], [-3.239, 3.74, 2.296], [-1.619, 6.545, 2.296], [3.239, 3.74, 2.296], [0.0, 3.74, 2.296], [-4.858, 8.415, 2.929], [-3.239, 5.61, 2.929], [-1.619, 8.415, 2.929], [-1.619, 2.805, 2.929], [0.0, 5.61, 2.929], [0.0, 0.0, 2.929], [1.619, 2.805, 2.929], [-4.861, 8.406, 4.906], [-3.245, 5.613, 4.913], [-1.617, 8.402, 4.917], [-1.621, 2.813, 4.907], [-0.009, 5.606, 4.906], [0.01, -0.008, 4.908], [1.621, 2.803, 4.904], [1.624, 0.936, 5.536], [-4.863, 6.543, 5.55], [-3.242, 9.34, 5.528], [-3.249, 3.737, 5.527], [-1.622, 6.533, 5.555], [3.245, 3.742, 5.508], [0.004, 3.737, 5.536], [3.262, 3.753, 7.476], [-3.275, 3.732, 7.502], [-3.256, 9.323, 7.507], [0.022, 3.733, 7.515], [1.638, 0.948, 7.516], [-4.872, 6.55, 7.539], [-1.625, 6.509, 7.546], [-1.626, 2.818, 8.096], [-8.086, 8.406, 8.091], [-1.634, 8.396, 8.128], [1.659, 2.824, 8.135], [-3.261, 5.588, 8.152], [-4.869, 8.416, 8.183], [-0.001, 5.582, 8.187], [-1.666, 2.868, 10.05], [-8.055, 8.394, 10.048], [-1.661, 8.384, 10.098], [1.778, 2.876, 10.11], [-3.305, 5.544, 10.136], [0.003, 5.514, 10.186], [-4.925, 8.446, 10.19], [-1.649, 6.489, 10.683], [-4.905, 6.539, 10.718], [-3.258, 9.356, 10.747], [1.566, 1.021, 10.76], [0.043, 3.613, 10.768], [3.367, 3.829, 10.781], [-3.268, 3.692, 10.814], [-0.008, 1.945, 12.469], [-1.676, 6.592, 13.012], [-3.193, 9.601, 13.124], [-4.857, 6.552, 13.107], [1.491, 5.986, 13.286], [-0.872, 4.158, 14.48], [-5.864, 9.104, 14.928], [-3.497, 5.352, 15.512], [1.129, 3.287, 16.397], [-0.869, 6.54, 16.528], [-3.422, 8.131, 16.42], [-5.857, 6.709, 16.621], [4.531, 2.724, 16.9], [-2.148, 3.176, 17.222], [-3.608, 5.747, 18.842], [-5.472, 8.956, 18.784], [2.547, 3.545, 19.326], [0.101, 2.16, 19.057], [-0.059, 5.251, 19.485], [-1.962, 8.538, 19.552], [-3.4, 11.039, 21.231], [-2.065, 3.174, 21.21], [-2.188, 6.195, 21.677], [0.226, 7.554, 21.694], [-4.785, 7.821, 21.932], [1.433, 2.673, 22.16], [-0.036, 5.22, 23.74]]}}, {"contact_face": "(101)", "contact_strains_percent": [-2.2, -6.2], "area_angstrom2": 63.6, "formula": "Au13O63Pb25Zn63", "electron_barrier_eV": 0.63, "hole_barrier_eV": 1.86, "interface_energy_J_per_m2": 0.88, "rough_electron_barrier_at_the_opposite_face_eV": -0.22, "k_mesh": [6, 2, 1], "largest_force_eV_per_angstrom": 0.085, "relaxation_settled": true, "thickest_mixed_layer_angstrom": 0.0, "contact_atoms": 38, "contact_atoms_over_3.6_angstrom_from_the_semiconductors": 26, "structure_from_the_learned_potential": {"lattice_angstrom": [[4.858, 2.805, 0.0], [-8.097, 8.415, 0.0], [-1.358, 0.403, 39.536]], "species": ["Pb", "Pb", "Au", "Au", "Pb", "Pb", "Pb", "Au", "Pb", "Au", "Pb", "Pb", "Au", "Zn", "Zn", "O", "O", "Zn", "O", "O", "O", "Zn", "Zn", "Zn", "O", "Zn", "O", "Zn", "Zn", "Zn", "O", "Zn", "O", "O", "Zn", "O", "O", "O", "O", "Zn", "Zn", "Zn", "Zn", "Zn", "Zn", "Zn", "Zn", "Zn", "O", "O", "O", "O", "O", "O", "O", "Zn", "Zn", "Zn", "Zn", "Zn", "Zn", "Zn", "O", "O", "O", "O", "O", "O", "O", "Zn", "Zn", "Zn", "Zn", "Zn", "Zn", "Zn", "O", "O", "O", "O", "O", "O", "O", "Zn", "Zn", "Zn", "Zn", "Zn", "Zn", "Zn", "O", "O", "O", "O", "O", "O", "O", "Zn", "Zn", "Zn", "Zn", "Zn", "Zn", "Zn", "O", "O", "O", "O", "O", "O", "O", "Zn", "Zn", "Zn", "Zn", "Zn", "Zn", "Zn", "O", "O", "O", "O", "O", "O", "O", "Zn", "Zn", "Zn", "Zn", "Zn", "Zn", "Zn", "O", "O", "O", "O", "O", "O", "O", "Pb", "Pb", "Pb", "Pb", "Pb", "Au", "Au", "Pb", "Pb", "Au", "Au", "Pb", "Pb", "Pb", "Pb", "Au", "Au", "Pb", "Pb", "Pb", "Pb", "Au", "Au", "Pb", "Pb"], "cartesian_positions_angstrom": [[-0.16, 6.568, -16.479], [-6.726, 9.366, -16.36], [-2.024, 4.318, -16.086], [-3.705, 9.843, -15.868], [2.652, 4.103, -15.896], [-3.687, 6.93, -15.435], [-0.397, 3.625, -13.705], [-8.012, 9.046, -13.428], [-1.629, 9.273, -13.776], [-1.815, 6.426, -12.973], [-5.202, 9.706, -13.277], [-3.744, 4.135, -13.399], [2.312, 4.299, -12.904], [-0.049, 5.623, -10.725], [0.026, 0.047, -10.848], [-4.85, 6.544, -10.211], [-3.274, 3.765, -10.12], [1.631, 2.871, -10.725], [-3.184, 9.378, -10.184], [-0.055, 3.739, -10.146], [1.632, 0.983, -10.13], [-4.835, 8.438, -10.665], [-1.609, 8.356, -10.826], [-3.178, 5.641, -10.783], [-1.615, 6.566, -9.984], [-1.672, 2.752, -10.719], [3.288, 3.71, -10.021], [-0.011, 3.743, -8.117], [1.618, 0.95, -8.118], [-3.211, 9.371, -8.159], [-4.836, 8.423, -7.577], [-1.621, 6.558, -8.015], [-3.26, 5.617, -7.507], [-1.628, 2.817, -7.513], [3.254, 3.735, -8.047], [-1.606, 8.449, -7.514], [1.606, 2.813, -7.514], [0.008, 5.603, -7.502], [-8.072, 8.411, -7.503], [-3.248, 3.75, -8.109], [-4.853, 6.544, -8.164], [-4.851, 8.418, -5.561], [-3.248, 5.616, -5.51], [-1.617, 8.431, -5.516], [-1.621, 2.812, -5.516], [0.004, 5.608, -5.506], [0.01, -0.002, -5.508], [1.618, 2.804, -5.514], [1.634, 0.933, -4.922], [-4.858, 6.562, -4.918], [-3.244, 9.348, -4.918], [-3.238, 3.747, -4.913], [-1.619, 6.554, -4.924], [3.243, 3.743, -4.922], [0.001, 3.739, -4.913], [1.619, 0.935, -2.929], [-4.858, 6.545, -2.929], [-3.239, 9.35, -2.929], [-3.239, 3.74, -2.929], [-1.619, 6.545, -2.929], [3.239, 3.74, -2.929], [0.0, 3.74, -2.929], [-4.858, 8.415, -2.296], [-3.239, 5.61, -2.296], [-1.619, 8.415, -2.296], [-1.619, 2.805, -2.296], [0.0, 5.61, -2.296], [0.0, 0.0, -2.296], [1.619, 2.805, -2.296], [-4.858, 8.415, -0.316], [-3.239, 5.61, -0.316], [-1.619, 8.415, -0.316], [-1.619, 2.805, -0.316], [0.0, 5.61, -0.316], [0.0, 0.0, -0.316], [1.619, 2.805, -0.316], [1.619, 0.935, 0.316], [-4.858, 6.545, 0.316], [-3.239, 9.35, 0.316], [-3.239, 3.74, 0.316], [-1.619, 6.545, 0.316], [3.239, 3.74, 0.316], [0.0, 3.74, 0.316], [1.619, 0.935, 2.296], [-4.858, 6.545, 2.296], [-3.239, 9.35, 2.296], [-3.239, 3.74, 2.296], [-1.619, 6.545, 2.296], [3.239, 3.74, 2.296], [0.0, 3.74, 2.296], [-4.858, 8.415, 2.929], [-3.239, 5.61, 2.929], [-1.619, 8.415, 2.929], [-1.619, 2.805, 2.929], [0.0, 5.61, 2.929], [0.0, 0.0, 2.929], [1.619, 2.805, 2.929], [-4.859, 8.41, 4.897], [-3.236, 5.594, 4.904], [-1.611, 8.395, 4.899], [-1.626, 2.809, 4.909], [-0.001, 5.598, 4.908], [-0.006, 0.007, 4.899], [1.607, 2.81, 4.902], [1.62, 0.938, 5.52], [-4.853, 6.539, 5.523], [-3.23, 9.348, 5.496], [-3.248, 3.731, 5.566], [-1.621, 6.529, 5.549], [3.228, 3.742, 5.535], [-0.009, 3.736, 5.568], [-3.197, 9.353, 7.455], [1.634, 0.945, 7.488], [3.211, 3.739, 7.506], [-4.841, 6.542, 7.491], [-3.273, 3.716, 7.546], [-1.628, 6.507, 7.524], [-0.019, 3.729, 7.55], [-4.823, 8.429, 8.08], [0.001, 0.006, 8.079], [-1.599, 8.398, 8.105], [-3.256, 5.592, 8.18], [-1.644, 2.791, 8.182], [1.609, 2.793, 8.174], [-0.023, 5.591, 8.22], [-4.698, 8.509, 10.027], [-3.229, 11.218, 10.028], [-3.307, 5.601, 10.152], [-1.561, 8.386, 10.065], [-1.657, 2.766, 10.153], [1.6, 2.738, 10.155], [-0.085, 5.58, 10.214], [-4.889, 6.66, 10.762], [-6.422, 9.26, 10.719], [-3.114, 9.389, 10.765], [-1.7, 6.558, 10.794], [3.244, 3.676, 10.752], [-0.02, 3.686, 10.785], [-3.285, 3.721, 10.807], [-6.284, 7.677, 12.495], [-2.728, 7.089, 12.98], [-3.129, 3.626, 13.13], [3.403, 3.359, 13.084], [0.135, 3.48, 13.172], [-0.275, 8.138, 14.149], [-4.472, 9.215, 14.531], [-0.72, 5.617, 15.839], [-7.091, 8.6, 15.809], [-2.292, 8.445, 16.164], [-0.821, 2.598, 16.119], [-4.184, 6.287, 16.68], [2.045, 3.379, 16.453], [-2.829, 3.728, 18.103], [-4.421, 9.449, 18.161], [-6.292, 7.193, 18.617], [0.144, 4.313, 18.63], [-1.605, 7.014, 18.991], [0.088, 1.34, 18.973], [-4.285, 6.341, 20.745], [2.255, 3.443, 20.615], [-5.959, 8.946, 21.114], [0.507, 6.167, 20.924], [-2.979, 9.501, 21.497], [-1.35, 3.838, 21.404]]}, "structure_relaxed_in_r2scan": {"lattice_angstrom": [[4.858, 2.805, 0.0], [-8.097, 8.415, 0.0], [-1.288, 0.442, 39.475]], "species": ["Pb", "Pb", "Au", "Au", "Pb", "Pb", "Pb", "Au", "Pb", "Au", "Pb", "Pb", "Au", "Zn", "Zn", "O", "O", "Zn", "O", "O", "O", "Zn", "Zn", "Zn", "O", "Zn", "O", "Zn", "Zn", "Zn", "O", "Zn", "O", "O", "Zn", "O", "O", "O", "O", "Zn", "Zn", "Zn", "Zn", "Zn", "Zn", "Zn", "Zn", "Zn", "O", "O", "O", "O", "O", "O", "O", "Zn", "Zn", "Zn", "Zn", "Zn", "Zn", "Zn", "O", "O", "O", "O", "O", "O", "O", "Zn", "Zn", "Zn", "Zn", "Zn", "Zn", "Zn", "O", "O", "O", "O", "O", "O", "O", "Zn", "Zn", "Zn", "Zn", "Zn", "Zn", "Zn", "O", "O", "O", "O", "O", "O", "O", "Zn", "Zn", "Zn", "Zn", "Zn", "Zn", "Zn", "O", "O", "O", "O", "O", "O", "O", "Zn", "Zn", "Zn", "Zn", "Zn", "Zn", "Zn", "O", "O", "O", "O", "O", "O", "O", "Zn", "Zn", "Zn", "Zn", "Zn", "Zn", "Zn", "O", "O", "O", "O", "O", "O", "O", "Pb", "Pb", "Pb", "Pb", "Pb", "Au", "Au", "Pb", "Pb", "Au", "Au", "Pb", "Pb", "Pb", "Pb", "Au", "Au", "Pb", "Pb", "Pb", "Pb", "Au", "Au", "Pb", "Pb"], "cartesian_positions_angstrom": [[-0.235, 6.602, -16.493], [-6.749, 9.376, -16.361], [-2.114, 4.345, -16.047], [-3.768, 9.87, -15.878], [2.641, 4.117, -15.862], [-3.657, 6.959, -15.421], [-0.349, 3.607, -13.783], [-7.972, 9.012, -13.403], [-1.614, 9.238, -13.822], [-1.762, 6.372, -12.938], [-5.17, 9.692, -13.28], [-3.72, 4.117, -13.4], [2.365, 4.308, -12.888], [-0.071, 5.628, -10.764], [0.027, 0.034, -10.835], [-4.854, 6.541, -10.219], [-3.281, 3.754, -10.126], [1.64, 2.875, -10.764], [-3.176, 9.365, -10.185], [-0.049, 3.738, -10.163], [1.631, 0.986, -10.141], [-4.834, 8.436, -10.7], [-1.608, 8.335, -10.868], [-3.174, 5.638, -10.791], [-1.624, 6.566, -9.97], [-1.672, 2.754, -10.727], [3.294, 3.708, -10.022], [-0.012, 3.744, -8.152], [1.618, 0.951, -8.146], [-3.208, 9.366, -8.182], [-4.838, 8.421, -7.572], [-1.623, 6.556, -8.024], [-3.268, 5.613, -7.498], [-1.628, 2.821, -7.509], [3.252, 3.734, -8.065], [-1.607, 8.45, -7.501], [1.602, 2.811, -7.508], [0.008, 5.596, -7.49], [-8.07, 8.408, -7.498], [-3.254, 3.749, -8.134], [-4.857, 6.54, -8.196], [-4.852, 8.418, -5.574], [-3.251, 5.615, -5.519], [-1.617, 8.433, -5.522], [-1.621, 2.812, -5.528], [0.005, 5.606, -5.514], [0.01, -0.003, -5.519], [1.616, 2.803, -5.526], [1.633, 0.932, -4.913], [-4.86, 6.563, -4.906], [-3.246, 9.347, -4.908], [-3.238, 3.745, -4.903], [-1.62, 6.552, -4.914], [3.241, 3.742, -4.914], [0.0, 3.737, -4.902], [1.619, 0.935, -2.929], [-4.858, 6.545, -2.929], [-3.239, 9.35, -2.929], [-3.239, 3.74, -2.929], [-1.619, 6.545, -2.929], [3.239, 3.74, -2.929], [0.0, 3.74, -2.929], [-4.858, 8.415, -2.296], [-3.239, 5.61, -2.296], [-1.619, 8.415, -2.296], [-1.619, 2.805, -2.296], [0.0, 5.61, -2.296], [0.0, 0.0, -2.296], [1.619, 2.805, -2.296], [-4.858, 8.415, -0.316], [-3.239, 5.61, -0.316], [-1.619, 8.415, -0.316], [-1.619, 2.805, -0.316], [0.0, 5.61, -0.316], [0.0, 0.0, -0.316], [1.619, 2.805, -0.316], [1.619, 0.935, 0.316], [-4.858, 6.545, 0.316], [-3.239, 9.35, 0.316], [-3.239, 3.74, 0.316], [-1.619, 6.545, 0.316], [3.239, 3.74, 0.316], [0.0, 3.74, 0.316], [1.619, 0.935, 2.296], [-4.858, 6.545, 2.296], [-3.239, 9.35, 2.296], [-3.239, 3.74, 2.296], [-1.619, 6.545, 2.296], [3.239, 3.74, 2.296], [0.0, 3.74, 2.296], [-4.858, 8.415, 2.929], [-3.239, 5.61, 2.929], [-1.619, 8.415, 2.929], [-1.619, 2.805, 2.929], [0.0, 5.61, 2.929], [0.0, 0.0, 2.929], [1.619, 2.805, 2.929], [-4.858, 8.41, 4.907], [-3.237, 5.595, 4.914], [-1.61, 8.395, 4.911], [-1.626, 2.81, 4.92], [-0.002, 5.598, 4.917], [-0.006, 0.008, 4.91], [1.606, 2.811, 4.912], [1.621, 0.939, 5.512], [-4.852, 6.539, 5.52], [-3.229, 9.348, 5.491], [-3.249, 3.731, 5.559], [-1.621, 6.527, 5.545], [3.228, 3.743, 5.529], [-0.009, 3.737, 5.566], [-3.199, 9.352, 7.463], [1.637, 0.944, 7.494], [3.209, 3.743, 7.514], [-4.842, 6.544, 7.503], [-3.275, 3.717, 7.553], [-1.628, 6.504, 7.536], [-0.021, 3.732, 7.565], [-4.824, 8.429, 8.07], [-0.001, 0.008, 8.057], [-1.601, 8.395, 8.087], [-3.256, 5.589, 8.17], [-1.647, 2.794, 8.172], [1.608, 2.793, 8.158], [-0.022, 5.594, 8.218], [-4.705, 8.504, 10.039], [-3.232, 11.231, 10.019], [-3.312, 5.592, 10.161], [-1.562, 8.38, 10.062], [-1.668, 2.773, 10.16], [1.6, 2.738, 10.155], [-0.082, 5.587, 10.236], [-4.893, 6.651, 10.726], [-6.424, 9.258, 10.695], [-3.113, 9.396, 10.718], [-1.708, 6.556, 10.778], [3.24, 3.681, 10.721], [-0.023, 3.687, 10.762], [-3.285, 3.721, 10.824], [-6.335, 7.64, 12.502], [-2.76, 7.087, 12.991], [-3.092, 3.642, 13.188], [3.411, 3.377, 13.091], [0.186, 3.421, 13.162], [-0.309, 8.15, 14.112], [-4.452, 9.232, 14.517], [-0.712, 5.594, 15.815], [-7.106, 8.574, 15.778], [-2.318, 8.401, 16.168], [-0.811, 2.614, 16.008], [-4.219, 6.246, 16.678], [2.085, 3.378, 16.508], [-2.778, 3.712, 18.131], [-4.401, 9.388, 18.191], [-6.315, 7.187, 18.628], [0.132, 4.344, 18.624], [-1.567, 6.975, 18.983], [0.093, 1.366, 18.914], [-4.291, 6.362, 20.746], [2.252, 3.472, 20.618], [-5.968, 8.969, 21.088], [0.527, 6.179, 20.952], [-3.002, 9.575, 21.447], [-1.374, 3.917, 21.378]]}}], "notes_on_the_results": {"notes": ["at electron barriers under 0.37 eV the Fermi level is inside r²SCAN's own conduction band, whose electrons may hold the barrier up"]}, "run_times": ["structure search with the learned potential PET-MAD, 2 runs (164 to 165 atoms): 711 to 805 s each on 16 vCPUs (AMD EPYC).", "r²SCAN relaxation in our DFT code, 2 runs (164 to 165 atoms): 495 to 517 s each on 16 vCPUs (Intel Xeon).", "r²SCAN single point in our DFT code (165 atoms): 957 s on 16 vCPUs (AMD EPYC).", "r²SCAN single point in our DFT code (164 atoms): 192 s on 16 vCPUs (Intel Xeon)."]}